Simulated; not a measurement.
{"formula": "YSc2AlS6", "space_group": "R3", "property": "Bader charges", "method": {"name": "r²SCAN, with Bader's analysis of the density", "program": "our DFT code", "known_error": "In our tests on over 100 crystals, our DFT code's and VASP's mean charges of an element differed by 0.01 e in the median, and by about 0.3 e at most, in perchlorates, where our DFT code's match a calculation with all the electrons."}, "notes": ["A Bader charge is not an oxidation state: in a salt it's usually smaller, and in an alloy it also counts how the atoms share the space.", "Our own script averages the atoms' charges, and gives any maximum of the density on a bond between two like atoms of a non-metal or metalloid to those atoms.", "The remaining notes are on the crystal's structure and ground state.", "The gap in r²SCAN is typically 20 to 30% too narrow, by our tests."], "values": {"mean_charges_e": {"Y": 2.04, "Sc": 1.89, "Al": 2.36, "S": -1.36}, "mean_basin_volumes_Å3": {"Y": 14.4, "Sc": 10.3, "Al": 5.0, "S": 28.7}}, "structure": {"cell": {"a": 6.472, "c": 17.521}, "sites": [["Y", "3a", 0, 0, 0], ["Sc", "3a", 0, 0, 0.1977], ["Sc", "3a", 0, 0, 0.7024], ["Al", "3a", 0, 0, 0.5072], ["S", "9b", 0.0039, 0.3521, 0.7724], ["S", "9b", 0.0508, 0.6833, 0.2653]], "relaxed_in": "r²SCAN", "starting_structure": "a calculated one from the Alexandria database"}, "ground_state": {"method": "r²SCAN", "program": "our DFT code", "energy_above_hull_meV_per_atom": 88, "magnetic_order": "none"}, "run_times": {"this_property": ["Our DFT code, r²SCAN single point with Bader charges (10 atoms, 6×6×6 k-mesh): 19 s on 4 vCPUs (AMD EPYC)."]}}